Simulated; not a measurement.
{"formula": "C14H6Br2S4", "space_group": "P2_1/c", "property": "band gap", "method": {"name": "HSE06, without phonons or spin–orbit coupling, but for the values that name the coupling", "program": "dft", "known_error": ""}, "notes": ["HSE06's band edges were sought on its k-mesh, at points where the ground state's bands lie at or near their edges, and where its own levels pointed to a narrower gap. So a place that symmetry doesn't fix is usually taken from those bands, and is only rough.", "Coordinates of k are in the reciprocal axes of the conventional cell."], "values": {"band_gap_eV": 2.38, "gap_type": "indirect", "valence_top_at": "Γ", "conduction_bottom_at": "zone-boundary point k = (0.5, 0, 0)", "least_direct_gap_eV": 2.53, "least_direct_gap_at": "near k = (0, 0.39, 0)", "band_gap_with_spin_orbit_eV": 2.38}, "structure": {"cell": {"a": 3.868, "b": 11.759, "c": 15.354, "beta": 94.33}, "sites": [["C", "4e", 0.0082, 0.0184, 0.3773], ["C", "4e", 0.0413, 0.0206, 0.7095], ["C", "4e", 0.1347, 0.6237, 0.1117], ["C", "4e", 0.2229, 0.5554, 0.2647], ["C", "4e", 0.33, 0.5379, 0.3552], ["C", "4e", 0.441, 0.0556, 0.0007], ["C", "4e", 0.4956, 0.6081, 0.4175], ["H", "4e", 0.0547, 0.6015, 0.7684], ["H", "4e", 0.1322, 0.6745, 0.0531], ["H", "4e", 0.1514, 0.5279, 0.9293], ["S", "4e", 0.2534, 0.0962, 0.9006], ["S", "4e", 0.327, 0.6759, 0.207], ["Br", "4e", 0.3676, 0.241, 0.6005]], "relaxed_in": "r²SCAN+rVV10", "starting_structure": "a measured one from the Crystallography Open Database"}, "ground_state": {"method": "r²SCAN+rVV10", "program": "dft", "energy_above_hull_meV_per_atom": 237, "band_gap_eV": 1.84, "magnetic_order": "none"}, "notes_on_the_results": {"notes": ["Spin–orbit coupling doesn't change the gap in r²SCAN on this structure, and so is taken not to change HSE06's."]}, "run_times": {"this_property": ["HSE06 single point with band energies (52 atoms, 12 k-points, bands at 5 k-points): 40 s on 32 vCPUs (Intel Xeon).", "r²SCAN single point, 2 runs (52 atoms): 6 s (20 k-points) and 26 s (64 k-points) on 16 vCPUs.", "r²SCAN single point with band energies, 3 runs (52 atoms, 20 k-points): from 11 s (bands at 35 k-points) to 51 s (bands at 68 k-points) on 16 vCPUs, summing to 76 s.", "r²SCAN+SOC single point with band energies (52 atoms, 20 k-points, with a search for the band edges over many further k-points): 16 s on 16 vCPUs (AMD EPYC).", "Together these used 54 vCPU-minutes.", "Of these, the runs added for a study of the band edges with spin–orbit coupling (methods run: r²SCAN, r²SCAN+SOC) used 33 vCPU-minutes.", "A calculation may also rest on runs that weren't added for it."]}}